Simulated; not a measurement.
{"formula": "Li3NpSb2Se6", "space_group": "C2/m", "property": "refractive index and optical absorption", "method": {"name": "r²SCAN by independent particles, moved to HSE06's gap, without excitons, local fields, phonons or spin–orbit coupling", "program": "dft", "known_error": "We have no test on magnets, and in our tests on 54 other crystals with direct gaps over 1.2 eV, it missed the refractive index measured below the gap by 3% on average."}, "notes": ["Spin–orbit coupling, which is left out, splits a partly filled f shell, and may change the gap and this spectrum markedly.", "The onsets share the error of HSE06's gap. We have no test on such magnets, and in our tests on four magnetic dioxides of actinides HSE06 missed the measured gap by 0.3 eV on average.", "The remaining notes are on the crystal's structure and ground state.", "A partly filled 5f shell has several states in r²SCAN, and a calculation can end in one that is up to 0.1 eV per atom above the lowest, with another gap and another ranking of the magnetic orders.", "The ground state's moments on neptunium are the spins alone, without the orbital moments that spin–orbit coupling brings. The real moments on neptunium, and their order, may be quite different, or they may vanish.", "r²SCAN puts the filled 5f levels of neptunium too high and the empty ones too low, so the real gap may be much wider than r²SCAN's.", "With spin–orbit coupling a gap in r²SCAN is usually too narrow, so it needn't be nearer the real one than the gap without.", "r²SCAN can choose the wrong magnetic order, or give one to a crystal that really has none."], "caution": "Some of these results are doubtful; see the notes after them.", "values": {"refractive_index_at_long_wavelengths": 3.11, "electronic_permittivity": 9.65, "refractive_index_at_589_nm": 3.63, "refractive_index_at_589_nm_by_polarisation": {"perpendicular to the ab plane": 3.44, "along a": 3.7, "along b": 3.74}, "birefringence_at_long_wavelengths": 0.179, "birefringence_at_589_nm": 0.295, "abbe_number": null, "onset_of_direct_absorption_at_1_per_μm_eV": 2.28, "onset_above_band_gap_eV": 0.43, "onset_of_direct_absorption_at_10_per_μm_eV": 2.58, "direct_absorption_at_589_nm_per_μm": 0.19, "efficiency_of_an_ideal_solar_cell_0.5_μm_thick_by_direct_absorption_percent": 14.4}, "structure": {"cell": {"a": 7.095, "b": 12.317, "c": 6.946, "beta": 109.52}, "sites": [["Li", "2a", 0, 0, 0], ["Li", "4g", 0, 0.3197, 0], ["Np", "2d", 0, 0.5, 0.5], ["Sb", "4h", 0, 0.1652, 0.5], ["Se", "4i", 0.2441, 0, 0.7583], ["Se", "8j", 0.2464, 0.1694, 0.2436]], "relaxed_in": "r²SCAN", "starting_structure": "a calculated one from the Alexandria database"}, "ground_state": {"method": "r²SCAN", "program": "dft", "energy_above_hull_meV_per_atom": 16, "magnetic_order": "antiferromagnetic", "kind_of_order_is_decided_in_this_method": false}, "notes_on_the_results": {"notes": ["Every transition is moved up by 0.68 eV, which makes the least direct gap 2.03 eV, as in HSE06. The band gap in HSE06 is 1.84 eV, and without phonons nothing is absorbed between the two.", "The transition across r²SCAN's least direct gap is weak: its Kane energy 2|p|²/m is 0.03 eV, as a mean over polarisations. The first transition at that point whose mean Kane energy is 1 eV or more lies 0.97 eV higher.", "Some polarisation reaches 1 per μm at 2.19 eV, and at 2.31 eV all of them do, a spread of 0.12 eV. The first polarisation lies at 9° from c and the last at 6° from a, 73° apart.", "Up to 9 eV, the mean ε₂, smoothed by 0.1 eV, has peaks of 21 at 4.4 eV and 6.1 at 7.8 eV.", "Light of 589 nm lies above the direct gap, so the index there is the real part of a complex one, which we haven't tested and which can change fast with the wavelength. The mean index rises by 0.6442 from 656 to 486 nm, for an Abbe number of 4.1, which doesn't count, since the crystal absorbs at or near those wavelengths.", "Sunlight (AM1.5G) offers 18.5 mA/cm² above the band gap of 1.84 eV, of which a film 500 nm thick on a mirror, with no reflection at its front, absorbs 10.2 by direct transitions. With only the radiative loss of a perfect absorber with that gap, a film's efficiency would be 14.4%.", "In a magnet one shift for all transitions is crude, and those within an ion's own shell, which colour many such crystals, are missing. With Np, spin–orbit coupling could lower the edge by anything from almost nothing to about 1.2 eV, and no value from this spectrum is corrected for that. If p, d or f levels of Np and Sb form a band edge, spin–orbit coupling mixes them, which can brighten a weak or forbidden transition, though not one that parity forbids, and can shrink the spread between polarisations. r²SCAN misplaces the f levels of Np, so the transitions from or to them are unreliable.", "The remaining notes are on the crystal's structure and ground state.", "The ground state's band edges weren't searched for again with spin–orbit coupling, so its gap with that may be too wide.", "Its orders lie further apart than couplings of spins could put them, mostly by their fillings of the 5f orbitals, so the order is in doubt."]}, "run_times": {"this_property": ["HSE06 single point with band energies, 2 runs (24 atoms, 18 k-points, bands at 9 k-points, spin-polarised): 24 to 33 min each on 32 vCPUs (Intel Xeon).", "PBEsol+U single point, 2 runs (24 atoms, 4 k-points, spin-polarised): 17 to 87 s each on 4 vCPUs (Intel Xeon).", "PBEsol+U search for the lowest filling of the orbitals (24 atoms, 4 k-points, spin-polarised, light settings): 50 s on 4 vCPUs (Intel Xeon).", "r²SCAN single point with independent-particle optics, with its SCF unconverged (24 atoms, 80 k-points, 129 empty bands, spin-polarised): 11 min on 16 vCPUs (Intel Xeon).", "r²SCAN single point with independent-particle optics (24 atoms, 80 k-points, 129 empty bands, k·p interpolation between the k-points, spin-polarised): 67 min on 32 vCPUs (Intel Xeon).", "r²SCAN single point with independent-particle optics (24 atoms, 80 k-points, 1 k-point for the optics, 60 empty bands, spin-polarised): 25 min on 16 vCPUs (Intel Xeon).", "Together these used 75 vCPU-hours."]}}